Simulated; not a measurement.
{"material": "CaSi on Cd₂SeTe(110)", "family": "semiconductors under one contact", "design": {"semiconductor": "Cd2SeTe", "face": "(110)", "contact": "CaSi"}, "name": "CaSi on Cd₂SeTe(110)", "semiconductor": "Cd2SeTe", "semiconductor_face": "(110)", "contact": "CaSi", "contact_structure": "CrB type", "contact_space_group": "Cmcm", "spin": "none, so any magnetic order is left out", "terminating_element": null, "segregated_element": null, "method": "Periodic cells of alternating semiconductor and contact, each with two interfaces and its own orientation of the contact, which takes the strain. The learned potential PET-MAD chose each cell's endings and arrangement. Our DFT code then relaxed all but the semiconductor's middle in r²SCAN (PAW, 480 eV). A barrier joins r²SCAN's Fermi level to the bulk's HSE06 band edges through the electrostatic potential in that middle, with spin–orbit coupling in the valence edge. It and the interface energy are means of the cell's two interfaces. The interface energy is against the bulk semiconductor and the strained contact, whose strain energy is the learned potential's, at the chemical potentials given, which are in the middle of any range that is left free, and against the pure element for any added atoms. That with no reservoir has each cell at the potentials that favour it least, of those that the two crystals allow with the difference between the two mixed elements held as given. A relaxation has settled once its forces are under 0.12 eV/Å and the next step promises under 0.03 eV, or once they are under 0.35 eV/Å and two steps have gained under 0.03 eV.", "check_against_measurements": {"summary": "The calculated electron barriers were compared with 84 published values, for cleanly laid metals and a few silicides on 16 semiconductors, and their difference between two semiconductors under one contact was 0.42 eV off (root mean square), or 0.38 eV without two partly finished cases. Diamond, SiC, GaN and ZnO were then set aside, as their barriers had been 0.6 to 1.2 eV off in separate checks of changing the contact, and on the other eleven it was 0.30 eV off, against 0.58 eV for predicting none, with barriers that were 0.16 eV too low on average, and nearly 0.4 eV on ZnS, ZnTe and CdTe. The difference between two contacts on one III–V crystal was worse than predicting none, and so was that between two nitrides or other such compounds on Si or Ge. On Ge, counting a later comparison, six of the seven contacts that were calculated under 0.35 eV measure 0.49 to 0.60. The ordered alloys, InAs, GaSb, AlSb, AlP, BP, BAs, BeTe, CdSe, the polar faces of CdS, compound contacts on any of these but Si and Ge, hole barriers, interface energies and the effect of changing the face are unchecked.", "properties": {"electron barrier": {"bar": "missed, with an error in a change of 0.42 eV, against a bar of 0.40 and 1.50 for predicting no change, once two partly finished cases are counted", "least_change_taken_as_resolved": "0.45 eV"}}, "failed": {"a barrier's change between two contacts on one III–V crystal": "an error in a change of 0.22 eV, against a bar of 0.40 and 0.17 for predicting no change", "a barrier's change between two nitrides or other such compounds on Si or Ge": "an error in a change of 0.36 eV, against a bar of 0.40 and 0.26 for predicting no change"}}, "notes": ["every interface is clean and at 0 K; the search lets the outer 3 to 4 Å of each crystal mix, which for a reactive metal can take up most or all of the contact, as that may be only 11 Å thick", "the search is short and can miss the lowest arrangement, and the barriers have no image lowering or band bending", "the k-mesh is shifted to leave out the zone's centre, so states at a band's very edge aren't sampled; a negative barrier means that the Fermi level lies in the band, and its size is rough", "VASP supplied the band edges' small steps from the k-mesh to the true extrema, and the spin–orbit shift", "the two mixed elements' chemical potentials differ as the energies of formation of CdSe and CdTe do, or as nearly as the contact allows", "Cd₂SeTe is an ordered crystal, which stands for the alloy with equal parts", "a parent compound's calculated gap is 0.2 to 0.4 eV too narrow, so this crystal's is probably narrower than the real alloy's"], "caution": "Some of these results are doubtful; see the notes after them.", "electron_barrier_eV": -0.61, "hole_barrier_eV": 1.71, "hse06_band_gap_eV": 1.1, "interface_energy_J_per_m2": -1.2, "interface_energy_with_no_reservoir_J_per_m2": -0.37, "values_are": "means over the cells", "cells_without_a_result": 0, "barrier_standard_error_eV": 0.14, "barrier_standard_error_is": "from the 0.14 eV by which such a contact's cells usually scatter", "chemical_potentials_against_the_elements_eV": {"Cd": -0.55, "Se": -0.95, "Te": -0.55, "Ca": -0.61, "Si": -0.61}, "cells": [{"contact_face": "(110)", "contact_strains_percent": [-0.5, -5.3], "area_angstrom2": 85.4, "formula": "Ca33Cd32Se20Si24Te18", "electron_barrier_eV": -0.61, "hole_barrier_eV": 1.71, "interface_energy_J_per_m2": -1.2, "rough_electron_barriers_at_the_semiconductors_upper_and_lower_faces_from_the_field_in_its_middle_eV": [-0.55, -0.67], "k_mesh": [4, 2, 1], "largest_force_eV_per_angstrom": 0.09, "relaxation_settled": true, "thickest_mixed_layer_angstrom": 4.6, "contact_atoms": 57, "contact_atoms_over_3.6_angstrom_from_the_semiconductors": 36, "structure_from_the_learned_potential": {"lattice_angstrom": [[4.501, 6.324, 0.0], [-9.002, 6.324, 0.0], [-2.227, 4.347, 42.234]], "species": ["Si", "Si", "Si", "Si", "Si", "Si", "Si", "Si", "Ca", "Ca", "Ca", "Ca", "Ca", "Ca", "Se", "Se", "Ca", "Se", "Cd", "Ca", "Se", "Te", "Te", "Cd", "Te", "Cd", "Cd", "Se", "Cd", "Se", "Cd", "Se", "Cd", "Cd", "Te", "Cd", "Te", "Cd", "Te", "Se", "Cd", "Se", "Cd", "Se", "Cd", "Cd", "Te", "Cd", "Te", "Cd", "Te", "Se", "Cd", "Se", "Cd", "Se", "Cd", "Cd", "Te", "Cd", "Te", "Cd", "Te", "Se", "Cd", "Se", "Cd", "Se", "Cd", "Cd", "Cd", "Cd", "Te", "Te", "Te", "Cd", "Se", "Se", "Ca", "Cd", "Ca", "Ca", "Se", "Se", "Te", "Ca", "Cd", "Te", "Te", "Ca", "Ca", "Cd", "Ca", "Ca", "Ca", "Si", "Si", "Si", "Si", "Si", "Si", "Si", "Si", "Ca", "Ca", "Ca", "Ca", "Ca", "Ca", "Ca", "Ca", "Si", "Si", "Si", "Si", "Si", "Si", "Si", "Si", "Ca", "Ca", "Ca", "Ca", "Ca", "Ca", "Ca", "Ca"], "cartesian_positions_angstrom": [[-6.84, 8.088, -15.955], [-4.577, 11.235, -15.971], [-0.029, 8.05, -15.891], [-2.25, 4.879, -15.834], [-4.652, 8.904, -15.434], [-6.889, 5.754, -15.347], [-0.066, 5.744, -15.118], [-2.362, 2.514, -15.095], [-4.67, 4.255, -14.263], [-2.473, 7.453, -14.18], [-0.05, 0.839, -14.029], [2.311, 4.053, -13.869], [-1.518, 4.301, -12.715], [0.796, 7.424, -12.494], [-1.447, 9.211, -12.188], [-3.776, 6.002, -12.073], [-6.582, 5.703, -11.843], [-4.868, 11.462, -11.711], [0.97, 2.426, -11.542], [-4.076, 8.711, -11.121], [0.472, 5.067, -10.974], [-2.196, 2.014, -9.483], [-6.639, 7.69, -9.106], [4.175, 6.248, -9.185], [-2.163, 7.978, -8.844], [-4.255, 6.413, -8.176], [0.24, 6.467, -8.737], [-4.486, 4.496, -6.541], [-2.424, 9.676, -6.653], [-4.62, 11.17, -6.902], [2.248, 3.215, -6.777], [0.06, 4.74, -6.748], [-2.12, 3.149, -6.845], [-4.501, 6.213, -4.5], [-2.25, 7.905, -4.5], [-4.501, 12.537, -4.5], [-6.751, 7.905, -4.5], [0.0, 6.213, -4.5], [2.25, 7.905, -4.5], [-4.501, 4.744, -2.25], [-2.25, 9.598, -2.25], [-4.501, 11.068, -2.25], [2.25, 3.273, -2.25], [0.0, 4.744, -2.25], [-2.25, 3.273, -2.25], [-4.501, 6.213, 0.0], [-2.25, 7.905, 0.0], [-4.501, 12.537, 0.0], [-6.751, 7.905, 0.0], [0.0, 6.213, 0.0], [2.25, 7.905, 0.0], [-4.501, 4.744, 2.25], [-2.25, 9.598, 2.25], [-4.501, 11.068, 2.25], [2.25, 3.273, 2.25], [0.0, 4.744, 2.25], [-2.25, 3.273, 2.25], [-4.501, 6.213, 4.5], [-2.25, 7.905, 4.5], [-4.501, 12.537, 4.5], [-6.751, 7.905, 4.5], [0.0, 6.213, 4.5], [2.25, 7.905, 4.5], [-4.438, 4.622, 6.651], [-2.272, 9.608, 6.709], [-4.579, 10.992, 6.73], [2.193, 3.138, 6.828], [0.052, 4.783, 6.774], [-2.124, 3.212, 6.769], [-4.504, 6.266, 8.624], [4.391, 6.097, 8.903], [-0.065, 6.189, 9.026], [-2.278, 8.113, 9.124], [-6.868, 7.804, 9.156], [-2.231, 1.764, 9.307], [-1.486, 4.324, 10.599], [-4.01, 5.05, 11.089], [-5.263, 11.091, 11.253], [-4.675, 8.24, 11.282], [1.036, 5.199, 11.626], [-0.425, 8.686, 11.65], [-0.594, 1.18, 12.312], [-2.76, 8.472, 13.417], [1.302, 7.207, 13.396], [-6.545, 7.004, 13.493], [-3.446, 5.721, 13.762], [-3.991, 10.94, 13.711], [-0.744, 3.982, 13.949], [-4.818, 3.558, 15.462], [1.642, 2.861, 15.464], [0.104, 6.259, 16.071], [3.685, 5.726, 15.843], [-3.718, 9.004, 16.327], [-2.008, 2.588, 16.433], [-6.427, 5.855, 16.47], [0.353, 1.107, 17.767], [2.604, 4.312, 17.864], [-4.156, 4.188, 17.936], [-1.901, 7.346, 17.947], [-6.316, 8.232, 18.173], [-1.904, 4.975, 18.348], [0.326, 8.139, 18.502], [-4.099, 11.337, 18.358], [0.322, 3.5, 19.615], [-4.203, 6.648, 19.673], [2.579, 6.655, 19.657], [-1.964, 9.76, 19.742], [-7.667, 6.733, 20.733], [-3.185, 3.522, 20.861], [-5.427, 9.89, 20.754], [-0.969, 6.687, 20.829], [-5.48, 5.164, 22.088], [-0.922, 1.992, 22.051], [-3.244, 8.319, 22.124], [1.311, 5.149, 22.056], [-3.271, 5.965, 22.692], [1.298, 2.79, 22.6], [-1.026, 9.134, 22.694], [3.541, 5.953, 22.603], [-1.01, 4.412, 23.922], [-5.518, 7.566, 23.981], [1.235, 7.568, 23.895], [-3.262, 10.73, 23.988], [-0.028, 1.338, 25.002], [-4.532, 4.477, 25.116], [2.231, 4.505, 25.01], [-2.275, 7.661, 25.137]]}, "structure_relaxed_in_r2scan": {"lattice_angstrom": [[4.501, 6.324, 0.0], [-9.002, 6.324, 0.0], [-2.23, 4.355, 42.26]], "species": ["Si", "Si", "Si", "Si", "Si", "Si", "Si", "Si", "Ca", "Ca", "Ca", "Ca", "Ca", "Ca", "Se", "Se", "Ca", "Se", "Cd", "Ca", "Se", "Te", "Te", "Cd", "Te", "Cd", "Cd", "Se", "Cd", "Se", "Cd", "Se", "Cd", "Cd", "Te", "Cd", "Te", "Cd", "Te", "Se", "Cd", "Se", "Cd", "Se", "Cd", "Cd", "Te", "Cd", "Te", "Cd", "Te", "Se", "Cd", "Se", "Cd", "Se", "Cd", "Cd", "Te", "Cd", "Te", "Cd", "Te", "Se", "Cd", "Se", "Cd", "Se", "Cd", "Cd", "Cd", "Cd", "Te", "Te", "Te", "Cd", "Se", "Se", "Ca", "Cd", "Ca", "Ca", "Se", "Se", "Te", "Ca", "Cd", "Te", "Te", "Ca", "Ca", "Cd", "Ca", "Ca", "Ca", "Si", "Si", "Si", "Si", "Si", "Si", "Si", "Si", "Ca", "Ca", "Ca", "Ca", "Ca", "Ca", "Ca", "Ca", "Si", "Si", "Si", "Si", "Si", "Si", "Si", "Si", "Ca", "Ca", "Ca", "Ca", "Ca", "Ca", "Ca", "Ca"], "cartesian_positions_angstrom": [[-6.827, 8.086, -15.981], [-4.562, 11.229, -15.984], [-0.023, 8.041, -15.91], [-2.244, 4.871, -15.86], [-4.653, 8.902, -15.431], [-6.883, 5.761, -15.354], [-0.074, 5.743, -15.094], [-2.359, 2.511, -15.09], [-4.667, 4.25, -14.279], [-2.483, 7.451, -14.192], [-0.07, 0.87, -14.053], [2.291, 4.091, -13.911], [-1.516, 4.337, -12.736], [0.771, 7.411, -12.55], [-1.453, 9.213, -12.196], [-3.781, 6.001, -12.067], [-6.589, 5.704, -11.949], [-4.873, 11.482, -11.708], [1.035, 2.438, -11.528], [-4.084, 8.721, -11.188], [0.48, 5.044, -10.958], [-2.214, 2.006, -9.437], [-6.638, 7.675, -9.08], [4.173, 6.253, -9.212], [-2.19, 7.963, -8.851], [-4.281, 6.368, -8.214], [0.224, 6.449, -8.752], [-4.491, 4.488, -6.515], [-2.435, 9.676, -6.681], [-4.618, 11.184, -6.887], [2.26, 3.219, -6.808], [0.066, 4.74, -6.719], [-2.115, 3.161, -6.859], [-4.501, 6.213, -4.5], [-2.25, 7.905, -4.5], [-4.501, 12.537, -4.5], [-6.751, 7.905, -4.5], [0.0, 6.213, -4.5], [2.25, 7.905, -4.5], [-4.501, 4.744, -2.25], [-2.25, 9.598, -2.25], [-4.501, 11.068, -2.25], [2.25, 3.273, -2.25], [0.0, 4.744, -2.25], [-2.25, 3.273, -2.25], [-4.501, 6.213, 0.0], [-2.25, 7.905, 0.0], [-4.501, 12.537, 0.0], [-6.751, 7.905, 0.0], [0.0, 6.213, 0.0], [2.25, 7.905, 0.0], [-4.501, 4.744, 2.25], [-2.25, 9.598, 2.25], [-4.501, 11.068, 2.25], [2.25, 3.273, 2.25], [0.0, 4.744, 2.25], [-2.25, 3.273, 2.25], [-4.501, 6.213, 4.5], [-2.25, 7.905, 4.5], [-4.501, 12.537, 4.5], [-6.751, 7.905, 4.5], [0.0, 6.213, 4.5], [2.25, 7.905, 4.5], [-4.448, 4.616, 6.617], [-2.287, 9.626, 6.735], [-4.593, 10.998, 6.702], [2.177, 3.164, 6.844], [0.039, 4.783, 6.754], [-2.129, 3.217, 6.803], [-4.512, 6.243, 8.619], [4.356, 6.077, 8.915], [-0.015, 6.234, 9.012], [-2.304, 8.088, 9.091], [-6.876, 7.77, 9.108], [-2.227, 1.747, 9.284], [-1.426, 4.271, 10.686], [-3.99, 5.042, 11.035], [-5.26, 11.102, 11.236], [-4.71, 8.248, 11.282], [1.046, 5.252, 11.572], [-0.497, 8.727, 11.673], [-0.628, 1.176, 12.382], [-2.81, 8.439, 13.393], [1.24, 7.238, 13.324], [-6.572, 6.992, 13.492], [-3.45, 5.714, 13.718], [-4.031, 10.925, 13.785], [-0.742, 3.991, 13.948], [-4.787, 3.558, 15.415], [1.652, 2.872, 15.462], [0.166, 6.274, 16.055], [3.571, 5.834, 15.873], [-3.699, 8.963, 16.371], [-1.966, 2.607, 16.48], [-6.411, 5.828, 16.474], [0.396, 1.15, 17.766], [2.599, 4.29, 17.877], [-4.151, 4.186, 17.964], [-1.86, 7.336, 17.938], [-6.269, 8.221, 18.194], [-1.94, 4.977, 18.392], [0.338, 8.157, 18.535], [-4.105, 11.347, 18.348], [0.312, 3.515, 19.574], [-4.187, 6.653, 19.667], [2.592, 6.662, 19.62], [-1.962, 9.77, 19.715], [-7.64, 6.721, 20.731], [-3.166, 3.519, 20.894], [-5.406, 9.88, 20.754], [-0.96, 6.683, 20.838], [-5.459, 5.152, 22.084], [-0.914, 1.997, 22.062], [-3.226, 8.323, 22.12], [1.308, 5.152, 22.059], [-3.27, 5.974, 22.729], [1.301, 2.795, 22.615], [-1.022, 9.135, 22.735], [3.54, 5.957, 22.612], [-1.015, 4.423, 23.922], [-5.516, 7.569, 23.992], [1.232, 7.577, 23.903], [-3.264, 10.735, 24.002], [-0.013, 1.336, 25.031], [-4.521, 4.48, 25.147], [2.25, 4.497, 25.034], [-2.268, 7.657, 25.165]]}}], "notes_on_the_results": {"notes": ["in cell 1 the two interfaces together are rich in the semiconductor's anions, as the search could choose among a face's endings and add atoms; a real contact with fewer to draw on could have another barrier", "at electron barriers under 0.14 eV the Fermi level is inside r²SCAN's own conduction band, whose electrons may hold the barrier up", "in its cell the two crystals have mixed, so the interface isn't abrupt: the barrier there is that of the mixed layer found, and not of the contact's own crystal and face, and the interface energy includes the heat of that reaction, as far as this thin cell and short search let it go", "the search could add or remove atoms at the chemical potentials given, as if from a reservoir, and the interface energy includes what that gained; had the two crystals been their only source, with pure elements left over or the alloy's proportions shifted, the same cells would give −0.37 J/m², or less if those elements reacted in turn"]}, "run_times": ["structure search with the learned potential PET-MAD, 2 runs (127 to 168 atoms): 623 to 957 s each on 16 vCPUs (AMD EPYC).", "r²SCAN relaxation in our DFT code (127 atoms): 204 s on 16 vCPUs (AMD EPYC).", "r²SCAN single point in our DFT code (127 atoms): 647 s on 16 vCPUs (AMD EPYC)."]}